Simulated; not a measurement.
{"formula": "La2CoPtN", "space_group": "P4/mmm", "property": "magnetic ordering temperature, exchange couplings and magnons", "method": {"name": "r²SCAN linear response, with a classical Monte Carlo", "program": "The DFT code and UppASD 6.0.2"}, "notes": ["The spins are turned slightly, with all the electrons free to relax, and the energy is mapped on E = −Σ J e·e over pairs of unit vectors, so a positive J favours parallel spins.", "The Curie–Weiss temperature is much rougher than an ordering temperature, and can have the wrong sign where couplings compete.", "A coupling's neighbours are the number of such pairs that an atom of its first site has, on average.", "The values leave out spin–orbit coupling.", "The remaining notes are on the crystal's structure and ground state.", "r²SCAN can give a metal moments that are too large, or that the real one lacks, and can choose the wrong order.", "r²SCAN puts the magnetic metals Cr, Fe and Co too low in energy beside many of their compounds, so this crystal's energy above the hull may be too high."], "caution": "Some of these results are doubtful; see the notes after them.", "values": {"neel_temperature_K": 339, "mean_field_temperature_K": 816, "curie_weiss_temperature_K": 300, "model_keeps_the_order": true, "magnon_bandwidth_meV": 687, "fastest_magnon_speed_km_per_s": 71, "slowest_magnon_speed_km_per_s": 40, "mean_spins_with_what_they_induce_μB": {"Co": 1.36}, "chief_couplings": [{"pair": "Co–Co", "distance_Å": 3.66, "neighbours": 2, "spins": "parallel", "J_meV": 102.8}, {"pair": "Co–Co", "distance_Å": 5.2, "neighbours": 4, "spins": "half opposed", "J_meV": -3.2}, {"pair": "Co–Co", "distance_Å": 6.35, "neighbours": 4, "spins": "parallel", "J_meV": -1.3}, {"pair": "Co–Co", "distance_Å": 6.35, "neighbours": 4, "spins": "opposed", "J_meV": -0.5}, {"pair": "Co–Co", "distance_Å": 7.31, "neighbours": 2, "spins": "parallel", "J_meV": -20.5}, {"pair": "Co–Co", "distance_Å": 7.35, "neighbours": 4, "spins": "opposed", "J_meV": -10.4}, {"pair": "Co–Co", "distance_Å": 8.21, "neighbours": 8, "spins": "opposed", "J_meV": -2.5}]}, "structure": {"cell": {"a": 5.198, "c": 3.655}, "sites": [["La", "2e", 0, 0.5, 0.5], ["Co", "1a", 0, 0, 0], ["Pt", "1c", 0.5, 0.5, 0], ["N", "1b", 0, 0, 0.5]], "relaxed_in": "r²SCAN", "starting_structure": "a calculated one from the Alexandria database"}, "ground_state": {"method": "r²SCAN", "program": "dft", "energy_above_hull_meV_per_atom": 135, "magnetic_order": "antiferromagnetic"}, "notes_on_the_results": {"notes": ["In this calculation it is a metal. The moment on N (0.17 μB) counts as induced, and not as a spin. Induced moments are by Hirshfeld's partitioning.", "All of one atom's couplings add up to: Co +219 meV. In such a sum each counts as positive where it favours this order. The model fades them out between 12 and 24 Å, and each sum is of the faded ones, though the chief couplings are given whole. Pairs that the crystal's symmetry relates have different couplings in this order, which no Heisenberg model on a rigid lattice would give. The couplings are therefore averaged for all but the magnons, and then add up to: Co +211 meV. In the model, parallel spins lie 67 meV per spin above this order, with the structure held.", "In the model this order is stable against every small turn, so no spiral, canting or other order lies lower.", "The magnons are from linear spin-wave theory without anisotropy. The higher magnons would be broadened by the electrons' spin flips.", "The response is on a k-mesh of 512 points, with a smearing of 0.1 eV.", "A metal's distant couplings converge slowly. In our test on 142 metals of up to 16 atoms, by the force theorem, a k-mesh 1.5 times as fine, with the couplings faded out by 36 Å, changed the mean-field temperature by a median 1%. It changed those stiffnesses and magnon speeds that we would give as values by a median 3%, and one in ten by over 14%, and it reversed the order's stability against small turns in 9 of the metals."]}, "run_times": {"this_property": ["r²SCAN single point (10 atoms, 80 k-points, spin-polarised, light settings): 16 s on 4 vCPUs (AMD EPYC).", "r²SCAN single point with exchange couplings (10 atoms, 512 k-points, spin-polarised): 6.3 min on 8 vCPUs (Intel Xeon).", "UppASD, classical Heisenberg Monte Carlo temperature scan with the model's ground state and spin waves (2 spins and 584 couplings per cell, supercells of some thousands of spins): 5.4 min on 2 vCPUs (AMD EPYC).", "Together these used 63 vCPU-minutes."]}}